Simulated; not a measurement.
{"formula": "CoPt3", "space_group": "Pm-3m", "property": "Raman spectrum", "method": {"name": "harmonic modes at Γ, from force constants by displacements in r²SCAN", "program": "The DFT code, with our own scripts for the modes and their symmetries", "known_error": "In our tests on 8 metals, half of 23 measured Raman lines were met within 2.1%, but three were 13 to 15% off."}, "notes": ["Scattering by magnons is left out.", "The k-points can move a metal's low modes far: in our tests a denser mesh raised one by half in one metal, and made a large imaginary one real in another.", "The values leave out spin–orbit coupling.", "The remaining notes are on the crystal's structure and ground state.", "r²SCAN can give a metal moments that are too large, or that the real one lacks, and can choose the wrong order."], "caution": "The crystal's structure or ground state is in some doubt; see the notes after the results.", "values": {"lines_allowed_by_symmetry": 0, "strongest_line_cm-1": null, "strongest_line_percent_of_area": null, "strongest_line_efficiency_1e-9_per_cm_per_sr": 0, "total_efficiency_1e-9_per_cm_per_sr": 0, "lines": [], "optical_modes_by_where_symmetry_allows_them": {"infrared": "2T1u", "neither Raman nor infrared": "T2u"}}, "structure": {"cell": {"a": 3.871}, "sites": [["Co", "1a", 0, 0, 0], ["Pt", "3c", 0, 0.5, 0.5]], "relaxed_in": "r²SCAN", "starting_structure": "a measured one from the Crystallography Open Database"}, "ground_state": {"method": "r²SCAN", "program": "dft", "energy_above_hull_meV_per_atom": 0, "magnetic_order": "ferromagnetic"}, "notes_on_the_results": {"notes": ["There is no first-order Raman line. Weaker scattering by pairs of phonons isn't calculated.", "A separate calculation of its harmonic spectrum, by frozen waves, found no imaginary mode at its own wavevectors.", "The remaining notes are on the crystal's structure and ground state.", "Learned potentials relaxed some other structures of this formula and put them higher, and DFT didn't calculate them, so one may still be lower."]}, "run_times": {"this_property": ["r²SCAN finite-difference Γ-point phonons with their ground state (4 atoms, 3,456 k-points, spin-polarised): 67 s on 16 vCPUs (AMD EPYC)."]}}